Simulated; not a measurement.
{"formula": "GdCuO3", "space_group": "Pnma", "property": "orbital make-up of the electronic states", "method": {"name": "r²SCAN, with Löwdin's projections of the states", "program": "our DFT code", "known_error": "In our tests on 61 crystals, our DFT code and VASP agreed within 0.05 eV on a centre and 1 point on a share nine times in ten, but another choice of orbitals often changes a share by 10 to 60% of itself, and typically moves a centre by 0.1 eV, or by 0.3 for an early metal's d and 0.7 for a metal's p."}, "notes": ["Our DFT code projects the states on free atoms' orbitals, made orthogonal by Löwdin's method, and our own script averages over energy, so counts and shares are approximate.", "A shell's centre is the mean energy of the middle 80% of its filled states, over all its element's atoms, and its marks are the means around their 10% and 90% points. Its count includes its share of the bonds, so a formally empty shell has one too.", "What a shell has below the lowest energy that is counted, as in the 2s bands of N, O and F, is left out, so its count can be short.", "r²SCAN puts Gd's filled 4f states about 3 eV too high, and its empty ones too low.", "Energies are from the valence-band top, and states are counted down to −12 eV. A shell may have gaps between its marks, so its centre is a mean and needn't be a level. Weight in a distant band can pull a mark far out, and the centre too.", "The shares of the highest filled and the lowest empty state are means over any states that are degenerate with them. Those within 0.3 eV can differ, since a flatter band nearby can outweigh that state.", "The rest of the states lies in shells that aren't named, such as most elements' outer s, or in no orbital, as between the atoms. Most metals' empty p shells aren't projected on, so their neighbours' counts and shares take in part of that weight.", "The d shell of Gd is wide enough to take in part of the neighbours' states, so its weight in the filled states can be too high.", "These states are calculated without spin–orbit coupling, which would split Gd 4f.", "The remaining notes are on the crystal's structure and ground state.", "r²SCAN can choose the wrong magnetic order, or give one to a crystal that really has none."], "caution": "The crystal's structure or ground state is in some doubt; see the notes after the results.", "values": {"filled_shells": {"Gd 5d": {"electrons_per_atom": 1.2, "centre_eV": -2.89, "lower_mark_eV": -5.1, "upper_mark_eV": -0.8}, "Gd 4f": {"electrons_per_atom": 7.1, "centre_eV": -2.36, "lower_mark_eV": -2.7, "upper_mark_eV": -1.8}, "Cu 3d": {"electrons_per_atom": 9.0, "centre_eV": -2.98, "lower_mark_eV": -5.0, "upper_mark_eV": -0.8}, "O 2p": {"electrons_per_atom": 4.9, "centre_eV": -2.43, "lower_mark_eV": -5.1, "upper_mark_eV": -0.5}}, "shares_within_0.3_eV_of_the_valence_band_top_percent": {"O 2p": 70, "Cu 3d": 23, "Gd 4f": 2, "Gd 5d": 2, "the rest": 3}, "shares_within_0.3_eV_of_the_conduction_band_bottom_percent": {"O 2p": 49, "Cu 3d": 40, "Gd 5d": 4, "the rest": 7}, "shares_of_the_highest_filled_state_percent": {"O 2p": 73, "Cu 3d": 21, "Gd 4f": 2, "Gd 5d": 1, "the rest": 3}, "shares_of_the_lowest_empty_state_percent": {"O 2p": 45, "Cu 3d": 42, "Gd 5d": 5, "the rest": 8}}, "structure": {"cell": {"a": 6.292, "b": 7.027, "c": 5.253}, "sites": [["Gd", "4c", 0.1034, 0.25, 0.4747], ["Cu", "4a", 0, 0, 0], ["O", "4c", 0.4608, 0.25, 0.6132], ["O", "8d", 0.1554, 0.5476, 0.7113]], "relaxed_in": "r²SCAN", "starting_structure": "a calculated one from the Open Quantum Materials Database"}, "ground_state": {"method": "r²SCAN", "program": "our DFT code", "energy_above_hull_meV_per_atom": 28, "magnetic_order": "antiferromagnetic", "kind_of_order_is_decided_in_this_method": false}, "notes_on_the_results": {"notes": ["The remaining notes are on the crystal's structure and ground state.", "Learned potentials relaxed some other structures of this formula and put them higher, and DFT didn't calculate them, so one may still be lower.", "The magnetic order is undecided, since the lowest states are too close to rank with confidence.", "In r²SCAN, a gap as narrow as this crystal's is often half the real one, or less."]}, "run_times": {"this_property": ["Our DFT code, r²SCAN single point with density of states (20 atoms, 120 k-points, 792-point k-mesh for the density of states, spin-polarised): 2.5 min on 16 vCPUs (AMD EPYC)."]}}